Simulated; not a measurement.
{"formula": "KCuPdS5", "space_group": "P2_1/m", "property": "refractive index and optical absorption", "method": {"name": "r²SCAN by independent particles, moved to HSE06's gap, without excitons, local fields, phonons or spin–orbit coupling", "program": "dft", "known_error": "In our tests on 54 crystals with direct gaps over 1.2 eV, it missed the refractive index measured below the gap by 3% on average, while Abbe numbers were about a quarter too high, and absorption near the edge was often only half the measured."}, "notes": ["The onsets share the error of HSE06's gap. In our tests on nine compounds of Pd, Pt or Ir without moments, none an oxide, fluoride or chloride, HSE06 missed the measured gap by 0.3 eV on average, either way.", "Coordinates of k are in the reciprocal axes of the conventional cell.", "The remaining notes are on the crystal's structure and ground state.", "r²SCAN puts Cu's and Ag's filled d levels too high, so such a compound's gap is typically 0.6 to 1.1 eV too narrow, and can close."], "structure": {"cell": {"a": 6.048, "b": 6.785, "c": 8.518, "beta": 102.07}, "sites": [["K", "2e", 0.2261, 0.25, 0.4486], ["Cu", "2e", 0.4097, 0.25, 0.8894], ["Pd", "2a", 0, 0, 0], ["S", "2e", 0.5629, 0.25, 0.1601], ["S", "2e", 0.7709, 0.25, 0.6098], ["S", "2e", 0.7768, 0.25, 0.8504], ["S", "4f", 0.2063, 0.5158, 0.7935]], "relaxed_in": "r²SCAN", "starting_structure": "a guess, made by putting other elements into another crystal's structure, and relaxing or resizing it with learned potentials"}, "values": {"refractive_index_at_long_wavelengths": 2.74, "electronic_permittivity": 7.48, "refractive_index_at_589_nm": 3.97, "refractive_index_at_589_nm_by_polarisation": {"at 14° from c": 3.31, "along b": 3.99, "at 27° from a": 4.54}, "birefringence_at_long_wavelengths": 0.144, "birefringence_at_589_nm": 1.233, "abbe_number": null, "onset_of_direct_absorption_at_1_per_μm_eV": 2.07, "onset_above_band_gap_eV": 0.09, "onset_of_direct_absorption_at_10_per_μm_eV": 2.13, "direct_absorption_at_589_nm_per_μm": 6.4, "efficiency_of_an_ideal_solar_cell_0.5_μm_thick_by_direct_absorption_percent": 20.0}, "ground_state": {"method": "r²SCAN", "program": "dft", "energy_above_hull_meV_per_atom": 0, "magnetic_order": "none"}, "notes_on_the_results": {"notes": ["Every transition is moved up by 0.72 eV, which makes the least direct gap 2.07 eV, as in HSE06. The band gap in HSE06 is 1.98 eV, and without phonons nothing is absorbed between the two.", "The transition across r²SCAN's least direct gap, at a point near k = (0.5, 0.42, 0), is weak: its Kane energy 2|p|²/m is 0.64 eV, as a mean over polarisations. The first transition at that point whose mean Kane energy is 1 eV or more lies 2.44 eV higher. But absorption is strong just above that gap, so the transition across the least direct gap doesn't describe the edge.", "The polarisations' onsets lie close together: their spread, from where one reaches 1 per μm to where all do, is 0.07 eV.", "Up to 9 eV, the mean ε₂, smoothed by 0.1 eV, has peaks of 9.5 at 2.4 eV, 6.1 at 3.6 eV, 4.9 at 5.0 eV and 5.8 at 7.1 eV.", "Light of 589 nm lies above the direct gap, so the index there is the real part of a complex one, which we haven't tested and which can change fast with the wavelength. The mean index doesn't rise from 656 nm to 486, where it is 3.30 and 2.86, so it has no Abbe number.", "Sunlight (AM1.5G) offers 15.0 mA/cm² above the band gap of 1.98 eV, of which a film 500 nm thick on a mirror, with no reflection at its front, absorbs 13.0 by direct transitions. With only the radiative loss of a perfect absorber with that gap, a film's efficiency would be 20.0%."]}, "run_times": {"this_property": ["HSE06 single point with band energies (16 atoms, 54 k-points, bands at 11 k-points): 21 s on 16 vCPUs (AMD EPYC).", "r²SCAN single point with independent-particle optics (16 atoms, 48 k-points, 24-point k-mesh for the optics, 151 bands, k·p interpolation between the k-points): 2.0 min on 4 vCPUs (Intel Xeon).", "r²SCAN single point with independent-particle optics (16 atoms, 48 k-points, 1 k-point for the optics, 34 empty bands): 41 s on 4 vCPUs (Intel Xeon).", "Together these used 16 vCPU-minutes."]}}